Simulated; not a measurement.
{"formula": "Ca2TaVO6", "space_group": "P2_1/c", "property": "magnetic ground state among collinear orders", "method": {"name": "r²SCAN+U (U = 1 eV on V)", "program": "dft", "known_error": "On oxides and halides with a U in our tests, it told rightly whether a magnet has a net moment or is an antiferromagnet in 158 of 184, missed measured ordered moments by 0.3 μB on average, and gave an order to 10 of 11 that really have none. Its competing phases and elements may have used one too. Put on one zero, their energies agreed within 0.13 meV per atom in nine of ten, but about one magnetic run in fifty ended in another state."}, "notes": ["The moments are spins alone, and a site's is that within a sphere whose radius is about 0.4 of its atom's shortest bond.", "The values with spin–orbit coupling rest on a further run, with no atom moved and the spins started along c. All the others leave it out.", "In our tests on oxides, the gap in r²SCAN with a U missed measured ones by 0.5 eV on average, and was about as often too wide as too narrow."], "caution": "Some of these results are doubtful; see the notes after them.", "values": {"magnetic_order": "antiferromagnetic", "kind_of_order_is_decided_in_this_method": true, "net_moment_μB_per_formula_unit": 0.0, "site_moments_μB": {"V": [1.49, -1.49]}, "with_spin_orbit": {"sizes_of_spin_moments_μB": {"V": 1.49}}, "without_it_on_the_same_k_points": {"sizes_of_spin_moments_μB": {"V": 1.49}}, "list_of_orders": [{"order": "the ground state's order (spins opposed in all of the V–V pairs at 5.44 Å, half at 5.47 Å and all at 5.57 Å)", "energy_meV_per_magnetic_atom": -2.7}, {"order": "spins opposed in all of the V–V pairs at 5.44 Å, half at 5.47 Å and none at 5.57 Å", "energy_meV_per_magnetic_atom": -2.6}, {"order": "spins opposed in none of the V–V pairs at 5.44 Å, half at 5.47 Å and all at 5.57 Å", "energy_meV_per_magnetic_atom": -2.5}, {"order": "parallel spins", "energy_meV_per_magnetic_atom": 0}]}, "structure": {"cell": {"a": 5.443, "b": 5.566, "c": 9.422, "beta": 125.26}, "sites": [["Ca", "4e", 0.2629, 0.0476, 0.7509], ["Ta", "2a", 0, 0, 0], ["V", "2d", 0.5, 0, 0.5], ["O", "4e", 0.1625, 0.0257, 0.25], ["O", "4e", 0.2476, 0.7129, 0.0484], ["O", "4e", 0.3382, 0.2066, 0.0443]], "relaxed_in": "r²SCAN+U (U = 1 eV on V)", "starting_structure": "a calculated one from the Alexandria database"}, "ground_state": {"method": "r²SCAN+U", "program": "dft", "energy_above_hull_meV_per_atom": 0}, "notes_on_the_results": {"notes": ["By their coarse meshes of k-points, the list's energies can be several meV off.", "Spins are opposed in all of the V–V pairs at 5.44 Å and in half at 5.47 Å. The spins form alternating (1 1 −1) layers, 3.9 Å apart.", "This is the lowest state found from nine collinear starts. The list's distances and energies, per V, are from rougher runs with fewer k-points, on the structure relaxed from parallel spins. With the full k-points, and relaxed only where that promised a gain, this state lies 2.7 meV per V below parallel spins. Relaxing this order promised next to no gain, so its structure is the one to which the parallel start relaxed. The list leaves out further states, from +0.6 up.", "The electrons with a U may settle in several states, and this is the lowest that a search found in this cell."]}}